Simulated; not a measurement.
{"formula": "AgPH2Se2", "space_group": "C2/m", "property": "one free layer's structure and bands, and the energy to peel it off the crystal", "method": {"name": "r²SCAN+rVV10, with HSE06 for the gap that is marked so", "program": "dft", "known_error": "In our tests its exfoliation energies lay within the wide scatter of measurements for three crystals and 35% under the one measurement for a fourth, the gaps of 11 monolayers were on average a fifth narrower than tunnelling spectra give on a substrate (which itself narrows them), and the ionisation energies of three dichalcogenides were within 0.15 eV of the usual values on a substrate, so that with the narrow gaps their affinities came out 0.4 to 0.6 eV too large, while wide-gap BN's ionisation energy was 1.5 eV too small. Those tests were all without HSE06."}, "notes": ["Here k is in the reciprocal vectors of the layer's cell.", "The layer's values leave out spin–orbit coupling.", "The shortest contact between the crystal's layers is H–H.", "The layer was relaxed with about 14 Å of vacuum between its images, keeping its symmetry, and wasn't tested for distortions or unstable vibrations. Its cell is converged to about 0.3% by its stress, with any steps made between relaxations in fixed cells.", "The space group and the ground state are the bulk crystal's, as are the sizes of the errors in the later notes, though their warnings about the method hold for the layer too.", "The remaining notes are on the crystal's structure and ground state.", "r²SCAN+rVV10 puts Cu's and Ag's filled d levels too high, so such a compound's gap is typically 0.6 to 1.1 eV too narrow, and can close."], "caution": "Some of these results are doubtful; see the notes after them.", "structure": {"free_layer": {"layer_group_in_its_standard_setting": "c2/m11", "cell": {"a": 6.365, "b": 6.365, "gamma": 111.4}, "columns": ["element", "x", "y", "height_Å"], "atoms": [["Ag", 0.2415, 0.2415, 0.0], ["Ag", 0.7585, 0.7585, 0.0], ["P", 0.7303, 0.2697, -1.64], ["P", 0.2697, 0.7303, 1.64], ["H", 0.63, 0.0638, -2.326], ["H", 0.9363, 0.37, -2.326], ["H", 0.0638, 0.63, 2.326], ["H", 0.37, 0.9363, 2.326], ["Se", 0.5262, 0.4738, -1.965], ["Se", 0.1927, 0.8073, -0.385], ["Se", 0.8073, 0.1927, 0.385], ["Se", 0.4738, 0.5262, 1.965]], "relaxed_in": "r²SCAN+rVV10"}, "bulk_crystal": {"cell": {"a": 10.591, "b": 7.103, "c": 6.458, "beta": 113.51}, "sites": [["Ag", "4g", 0, 0.2349, 0], ["P", "4i", 0.202, 0, 0.7143], ["H", "8j", 0.1248, 0.1564, 0.5941], ["Se", "4i", 0.2105, 0, 0.0579], ["Se", "4i", 0.3959, 0, 0.6701]], "relaxed_in": "r²SCAN+rVV10", "starting_structure": "a calculated one, made by putting other elements into a structure from the Materials Project or the Crystallography Open Database and relaxing it with the learned potential PET-OMat"}}, "values": {"exfoliation_energy_meV_per_Å2": 19.2, "exfoliation_energy_meV_per_atom": 60, "layer_band_gap_eV": 2.32, "layer_gap_is_direct": null, "layer_least_direct_gap_eV": 2.34, "layer_least_direct_gap_at": "a point near k = (0.44, −0.44)", "layer_band_gap_hse06_eV": 2.94, "layer_ionisation_energy_eV": 4.9, "layer_electron_affinity_eV": 2.58, "layer_magnetic_order": "none", "layer_thickness_between_outermost_nuclei_Å": 4.65, "layer_strain_when_freed_percent": {"least": -0.7, "greatest": 1.0}, "layer_spacing_in_the_crystal_Å": 5.92, "shortest_contact_between_layers_Å": 2.43}, "ground_state": {"method": "r²SCAN+rVV10", "program": "dft", "energy_above_hull_meV_per_atom": 0, "magnetic_order": "none"}, "notes_on_the_results": {"notes": ["The layer's gap comes out indirect, with its valence top at k = (0.5, −0.5) and its conduction bottom at a point near k = (0.42, −0.42), but by under 0.1 eV, too little for the method to settle.", "In HSE06, by the DFT code, at the same positions and without spin–orbit coupling, the layer's gap is 2.94 eV, direct or nearly so. The crystal's gap in HSE06 is 2.13 eV."]}, "run_times": {"this_property": ["r²SCAN+rVV10 single point, 3 runs (12 atoms): from 17 s (80 k-points) to 21 s (16 k-points, cell with vacuum) on 4 vCPUs (Intel Xeon), summing to 57 s.", "r²SCAN+rVV10 single point, 2 runs (12 atoms, 80 k-points): 4 to 6 s each on 16 vCPUs.", "r²SCAN+rVV10 relaxation in a fixed cell, 4 runs (12 atoms, 16 k-points, cell with vacuum): from 7 s (5 steps) to 12 s (6 steps) on 16 vCPUs (Intel Xeon), summing to 40 s.", "r²SCAN+rVV10 single point with band energies, 4 runs (12 atoms, 16 k-points, cell with vacuum): from 10 s (bands at 24 k-points) to 14 s (bands at 50 k-points) on 16 vCPUs (Intel Xeon), summing to 47 s.", "HSE06 single point with band energies (12 atoms, 16 k-points, bands at 2 k-points, cell with vacuum): 11 s on 32 vCPUs (AMD EPYC).", "HSE06 single point with band energies (12 atoms, 48 k-points, bands at 7 k-points): 14 s on 16 vCPUs (Intel Xeon).", "Together these used 39 vCPU-minutes."]}}